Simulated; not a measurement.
{"formula": "Pb4ZrTi3O12", "space_group": "I4mm", "property": "point defect", "of": {"defect": "Tl on Pb's site"}, "method": {"name": "DD-RSH-CAM supercell at one k-point, with the atoms held where r²SCAN left them after a search in PBEsol, and corrected for its size", "program": "VASP 6.6.1, with our DFT code for the band gap and the permittivities, and pydefect 0.10.1 for the correction", "known_error": "Four deep acceptors' levels were 0.4 to 1.2 eV deeper than measured."}, "notes": ["Charges from +1 to −1 were calculated, in a supercell of 80 atoms whose images lie 11.1 Å apart. There, at one mean-value k-point, away from Γ, VASP relaxed seven defect structures with PBEsol, and then, with r²SCAN, the best at each charge that the defect held. A relaxation stops, often at its first step in the second functional, once it is predicted to gain under 4 meV more in the first or 8 meV in the second, and that gain is counted. One that runs out of steps may have up to 50 meV left. The size correction (after Kumagai and Oba) uses a static permittivity of 20 to 99 by axis.", "Spin–orbit coupling is left out, and could move a level in the 6p shell of Tl by half an eV or more, though hardly one in its 6s shell.", "Only the nearest neighbours are listed, so longer bonds may be left out.", "The remaining notes are on the crystal's structure and ground state.", "The gap in r²SCAN is typically 20 to 30% too narrow, by our tests."], "structure": {"cell": {"a": 7.869, "c": 8.669}, "sites": [["Pb", "8c", 0.241, 0.241, 0], ["Zr", "2a", 0, 0, 0.2853], ["Ti", "2a", 0, 0, 0.7703], ["Ti", "4b", 0, 0.5, 0.2744], ["O", "2a", 0, 0, 0.0594], ["O", "2a", 0, 0, 0.5675], ["O", "4b", 0, 0.5, 0.0734], ["O", "8d", 0.2482, 0, 0.8185], ["O", "8d", 0.2601, 0, 0.3261]], "relaxed_in": "r²SCAN", "starting_structure": "an ordered model of a disordered alloy, made by putting other elements into a structure from the Materials Project or the Crystallography Open Database and relaxing it with the learned potential PET-OMat"}, "values": {"host_band_gap_eV": 3.9, "stable_charges": [1, -1], "transition_levels": [{"charges": "+1/-1", "above_valence_band_eV": 1.06, "below_conduction_band_eV": 2.85}]}, "ground_state": {"method": "r²SCAN", "program": "our DFT code", "energy_above_hull_meV_per_atom": 17, "magnetic_order": "none"}, "notes_on_the_results": {"notes": ["VASP then ran DD-RSH-CAM on four of the defect's structures and on the perfect cell, with the atoms held. Those are the states that were stable in r²SCAN or might become so, and the hybrid hasn't tested any other charge. The valence-band top is the perfect cell's highest level, moved by r²SCAN's step from its k-point to the true top, and the gap of 3.9 eV is DD-RSH-CAM's by our DFT code. These values leave out spin–orbit coupling, which narrows the ground state's gap by 0.02 eV. DD-RSH-CAM's share of exact exchange falls from 100% at short range to 17% at long range, which is the inverse of the crystal's electronic permittivity, and is half way between at 0.3 Å. Where a band edge is made of d levels whose shell isn't full, DD-RSH-CAM's gap can be far too wide: by 1 to 3 eV in the monoxides from MnO to NiO (Liu et al., 2020, J. Phys.: Condens. Matter 32, 015502). In our tests it is 0.7 eV too wide in TiO₂, whose shell is empty, and in LiCoO₂, whose cobalt has no moment, it is 6.5 eV where HSE06 gives 4.2.", "As the Fermi level rises through the gap, the defect's charge goes from +1 to −1. (+1/−1) lies 1.06 eV above the valence-band top and 2.85 eV below the conduction-band bottom. It takes more than one electron at once (negative U), and there the charge 0 lies 0.16 eV higher.", "Counting from the valence-band top, the study from r²SCAN's energies, in HSE06's gap of 3.3 eV, has (+1/−1) at 0.74 eV. That puts (+1/−1) 2.59 eV below HSE06's conduction-band bottom.", "At a charge of −1, it has 12 O at 2.78 to 3.21 Å, where Pb had 9 O at 2.46 to 3.41 Å, and lies 0.3 Å off the site. At a charge of +1, it has 8 O at 2.34 to 2.57 Å, where Pb had 8 O at 2.46 to 2.94 Å."]}, "run_times": {"this_property": ["Our DFT code, r²SCAN DFPT permittivity and Born charges with their ground state (20 atoms, 75 k-points, 75-point k-mesh for the density and further k-points of its own for the field's response): 24 s on 16 vCPUs (AMD EPYC).", "Our DFT code, RPA@r²SCAN dielectric matrix at one q-point with its ground state (20 atoms, 2 k-points, 1,120 empty bands, 150 eV screening cutoff): 25 s on 16 vCPUs (AMD EPYC).", "Our DFT code, DD-RSH-CAM single point (20 atoms, 32 k-points): 49 s on 16 vCPUs (AMD EPYC).", "Our DFT code, r²SCAN single point (20 atoms, 32 k-points): 10 s on 4 vCPUs (AMD EPYC).", "Our DFT code, HSE06 single point (20 atoms, 32 k-points): 41 s on 16 vCPUs (AMD EPYC).", "Our DFT code, r²SCAN single point with band energies (20 atoms, 4×4×4 k-mesh, bands at 4 k-points): 15 s on 4 vCPUs (AMD EPYC).", "Our DFT code, r²SCAN DFPT Γ-point phonons, permittivity and Born charges with their ground state (20 atoms, 75 k-points, 75-point k-mesh for the density and further k-points of its own for the field's response): 69 s on 16 vCPUs (AMD EPYC).", "Our DFT code, r²SCAN DFPT Γ-point phonons with their ground state (20 atoms, 6×6×6 k-mesh): 2.3 min on 16 vCPUs (AMD EPYC).", "pydefect, finite-size charge corrections, 15 runs: 2 to 4 s each on 4 vCPUs, summing to 42 s.", "Its runs, timed or not, include those on the perfect crystal, and the semilocal search for the defect's structures."]}}